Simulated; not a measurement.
{"formula": "AsF5", "space_group": "P6_3/mmc", "property": "refractive index and optical absorption", "method": {"name": "r²SCAN+rVV10 by independent particles, moved to HSE06's gap, without excitons, local fields, phonons or spin–orbit coupling", "program": "dft", "known_error": "In our tests on three crystals of molecules or rare-gas atoms the refractive index was 6 to 9% too high, partly because their relaxed cells are denser than the measured ones."}, "notes": ["The onsets rest on HSE06's gap, which is too narrow in such crystals, and leave out excitons, which lower a real edge and so take back much of that error, or reverse it. In our two tests, that gap lay 0.3 and 0.4 eV above the measured edge of absorption.", "The remaining notes are on the crystal's structure and ground state.", "In a crystal of molecules, the gap in r²SCAN+rVV10 was typically 35 to 45% narrower than by G₀W₀ in our tests."], "caution": "The crystal's structure or ground state is in some doubt; see the notes after the results.", "values": {"refractive_index_at_long_wavelengths": 1.41, "electronic_permittivity": 2.0, "refractive_index_at_589_nm": 1.42, "refractive_index_at_589_nm_by_polarisation": {"across c": 1.42, "along c": 1.43}, "birefringence_at_long_wavelengths": 0.008, "birefringence_at_589_nm": 0.008, "abbe_number": 91, "onset_of_direct_absorption_at_1_per_μm_eV": 8.21, "onset_above_band_gap_eV": 0.6, "onset_of_direct_absorption_at_10_per_μm_eV": 8.45, "direct_absorption_at_589_nm_per_μm": 0, "efficiency_of_an_ideal_solar_cell_0.5_μm_thick_by_direct_absorption_percent": 0.0}, "structure": {"cell": {"a": 5.571, "c": 6.125}, "sites": [["As", "2c", "1/3", "2/3", 0.25], ["F", "4f", "1/3", "2/3", 0.5307], ["F", "6h", 0.1597, 0.3194, 0.25]], "relaxed_in": "r²SCAN+rVV10", "starting_structure": "a measured one from the Crystallography Open Database"}, "ground_state": {"method": "r²SCAN+rVV10", "program": "dft", "energy_above_hull_meV_per_atom": 0, "magnetic_order": "none"}, "notes_on_the_results": {"notes": ["Every transition is moved up by 1.68 eV, which makes the least direct gap 7.60 eV, as in HSE06. That is also its band gap.", "The transition across r²SCAN+rVV10's least direct gap, at Γ, is forbidden or nearly so: its Kane energy 2|p|²/m is under 0.01 eV. The first transition at that point whose mean Kane energy is 1 eV or more lies 0.63 eV higher.", "Direct absorption that is under 1 per μm, but can still matter in a thick piece, begins at the least direct gap of 7.60 eV.", "The polarisations' onsets lie close together: their spread, from where one reaches 1 per μm to where all do, is 0.05 eV.", "Up to 15 eV, the mean ε₂, smoothed by 0.1 eV, has peaks of 1.4 at 9.8 eV, 3.3 at 13.0 eV, 2.6 at 13.9 eV and 1.9 at 14.7 eV.", "The remaining notes are on the crystal's structure and ground state.", "Its volume ends 11% smaller than in the measured structure from which it began. The calculation leaves out thermal and zero-point expansion.", "Only estimates put some other structures of this formula higher, so one may still be lower. They rest partly on a stored DFT result in the DFT code's r²SCAN+rVV10, and partly on a structure that a learned potential relaxed, and DFT didn't."]}, "run_times": {"this_property": ["HSE06 single point with band energies (12 atoms, 48 k-points, bands at 4 k-points): 14 s on 16 vCPUs (AMD EPYC).", "r²SCAN+rVV10 single point with independent-particle optics (12 atoms, 5×5×5 k-mesh, 89 bands, k·p interpolation between the k-points): 30 s on 4 vCPUs (AMD EPYC).", "r²SCAN+rVV10 single point with independent-particle optics (12 atoms, 5×5×5 k-mesh, 1 k-point for the optics, 25 empty bands): 10 s on 4 vCPUs (AMD EPYC).", "Together these used 6.4 vCPU-minutes."]}}